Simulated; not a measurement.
{"material": "amorphous SiO₂/largely crystalline HfO₂ with an oxide layer of 75% Nb and 25% Li", "family": "dipole layers between amorphous silica and largely crystalline hafnia", "design": {"dopant": "Li", "codopant": "Nb", "share": 75}, "added_cations_1e14_per_cm2": {"Li": 1.81, "Nb": 5.44}, "method": "Learned potentials made this structure. NEP89 quenched the two films, and PET-MAD relaxed them, and then, with every mass set to 25 u, melted the middle of the stack at 5000 K, held it at 3200 K for 4.5 ps, cooled it to 1400 K in 9 ps and then to 100 K, and relaxed it. r²SCAN at 500 eV (PAW, Γ point, dipole correction) then relaxed it for up to 12 steps, towards 0.12 eV/Å. Atoms tagged 0 stayed where the potentials put them, and those tagged 2 moved as one body. The undoped stacks' and crystalline oxides' values were calculated beforehand in the DFT code, with the same PAW files. A threshold shift is the vacuum step of a blank, which is the same stack with a layer of HfO₂, less this stack's.", "check_against_measurements": "This method missed its check: for six elements, differences between mean shifts were 0.32 V off, where 0.25 was allowed and predicting no change gives 0.44. That supports a large change's direction, and not its size. The other quantities are unchecked. No measured shift was compared for Li. No measured shift was compared for Nb.", "limits": "There is no silicon channel, gate metal or fixed charge, and the layer was put at the interface by hand. The potentials have no explicit long-range electrostatics. PET-MAD's energies favour large dipoles more than r²SCAN's do, so it probably exaggerates differences between layers. The slab's free faces can set its gap. The melt's height is fixed by an assumed volume for each oxide, which the added thickness mostly repeats.", "note": "This is one small glass. Its step scatters from glass to glass by 0.6 to 1.2 V, depending on the layer, so only the mean of many is a prediction. A state's shares are as the DFT code divides it among the atoms, and another division would give other shares.", "zero_of_the_shifts": "The blank only adds HfO₂ to HfO₂, which should shift nothing, yet its vacuum step lies 0.26 ± 0.05 V from that of the stack with no layer, for an unknown cause. So the zero of these shifts is unsure by about that much, and those from the blank were mostly more negative than the measured ones.", "threshold_shift_of_all_cells_V": {"mean": -0.38, "standard_error": 0.066, "cells": 128, "mean_from_the_stack_with_no_layer": -0.116}, "r2SCAN": {"vacuum_step_hafnia_less_silica_eV": -0.701, "slab_gap_eV": 2.893, "highest_filled_state_shares": {"Si": 0.0, "O": 0.96, "Hf": 0.04, "Nb": 0.0, "Li": 0.0}, "lowest_empty_state_shares": {"Si": 0.0, "O": 0.31, "Hf": 0.07, "Nb": 0.62, "Li": 0.0}, "threshold_shift_V": -0.993, "largest_force_left_eV_per_angstrom": 0.08, "dopants": {"Li": {"effective_coordination_number": 4.47, "oxygen_bond_angstrom": 2.134, "share_of_its_oxygens_on_Si": 0.5, "share_of_its_oxygens_on_Hf": 0.9}, "Nb": {"effective_coordination_number": 4.82, "oxygen_bond_angstrom": 1.927, "share_of_its_oxygens_on_Si": 0.2, "share_of_its_oxygens_on_Hf": 0.64}}, "Si_O_Si_bridges": 42, "oxygens_on_one_Si": 12, "O_O_bonds": 0}, "structure_from_the_learned_potentials": {"cell_angstrom": [10.5, 10.5, 29.0], "elements": "Si O O O O O Si O O O O O Si Si O Si O O O Si O O O Si O Si Si Si O O Si Si O Si Si Si O O O Si Si O Si O O Si O O O O O Si O Si O O O O Si O Si O Si O O O O O O O O O O O O O O O Hf Hf O O O O O Hf Hf Hf Hf O O O O O O O Hf O Hf Hf O Hf O Hf Hf O O O O O Hf O O O O O O Hf O O O Hf O O Hf Hf O Hf O O Hf O Hf Hf O Hf O O O O O O Hf Hf O O O Nb O Li Li Nb O Nb O Nb O O O O O O Nb Nb O O O O", "tags": "110111110011111110000100100001110110001000001000001010101010001011100111111222121221212111212211212222212221112112122112121111122212212211122211111111111111111111111111", "positions_angstrom": [[9.13, 0.831, 11.308], [9.346, 9.983, 14.006], [5.498, 1.942, 7.65], [4.936, 7.703, 11.709], [7.486, 0.899, 11.213], [3.544, 8.264, 9.624], [2.584, 7.001, 9.243], [0.967, 1.099, 14.435], [8.62, 5.064, 6.551], [3.021, 6.167, 7.857], [5.121, 2.027, 12.081], [8.501, 4.07, 11.35], [4.922, 8.654, 10.401], [7.291, 4.757, 10.508], [3.379, 3.812, 11.377], [6.281, 5.227, 14.895], [7.992, 5.562, 9.244], [2.45, 4.68, 5.648], [6.457, 4.384, 7.879], [3.416, 8.642, 6.112], [3.221, 0.674, 7.29], [9.531, 6.417, 12.072], [1.993, 8.897, 6.908], [6.089, 3.212, 6.828], [8.753, 5.294, 20.18], [8.752, 9.887, 7.173], [2.376, 6.126, 6.342], [6.188, 8.374, 7.662], [5.011, 3.895, 5.825], [4.0, 1.893, 9.782], [2.158, 4.869, 11.557], [6.06, 0.606, 11.94], [9.232, 0.253, 5.873], [9.728, 4.772, 12.184], [9.874, 1.016, 14.117], [0.744, 7.982, 7.434], [3.233, 3.182, 7.643], [9.786, 8.64, 7.345], [1.092, 7.592, 8.965], [7.53, 5.58, 7.666], [8.826, 3.444, 6.452], [0.48, 1.343, 7.491], [0.002, 1.269, 5.931], [3.533, 9.895, 5.081], [2.501, 6.043, 10.522], [3.462, 3.5, 6.044], [7.404, 2.807, 5.98], [4.726, 8.61, 7.045], [8.807, 0.345, 8.492], [3.287, 2.171, 5.137], [5.966, 6.463, 13.853], [3.953, 1.818, 8.192], [0.774, 8.029, 13.152], [2.821, 0.724, 5.684], [9.068, 1.919, 15.304], [9.991, 2.781, 5.524], [5.994, 3.721, 10.323], [9.069, 2.975, 7.994], [6.257, 7.067, 12.391], [6.768, 6.92, 7.244], [9.789, 1.638, 8.551], [0.836, 6.633, 6.504], [4.646, 2.976, 10.831], [7.237, 9.408, 6.999], [5.14, 10.148, 11.0], [9.983, 1.655, 10.158], [9.58, 1.634, 12.653], [3.229, 7.18, 5.43], [1.272, 0.677, 5.17], [7.414, 8.202, 12.303], [6.638, 5.857, 11.442], [6.095, 8.459, 9.279], [3.766, 5.337, 20.304], [9.051, 8.893, 20.196], [8.946, 1.891, 20.234], [10.183, 5.343, 23.87], [2.126, 5.349, 23.909], [7.694, 3.601, 22.101], [1.987, 0.098, 15.895], [0.978, 0.094, 23.49], [9.855, 4.303, 13.739], [10.22, 3.593, 21.912], [2.127, 8.843, 23.909], [8.199, 3.166, 17.615], [4.928, 5.355, 23.851], [2.561, 8.695, 18.744], [3.558, 8.848, 22.374], [10.0, 0.116, 19.768], [9.301, 4.025, 15.767], [2.652, 8.753, 16.754], [4.929, 1.854, 23.852], [4.076, 8.851, 20.209], [10.22, 7.095, 21.913], [4.969, 7.1, 21.892], [6.069, 1.542, 16.071], [1.327, 10.067, 19.37], [8.811, 5.351, 22.397], [3.244, 7.685, 14.448], [8.811, 1.851, 22.396], [0.978, 7.096, 23.491], [7.696, 7.103, 22.101], [6.219, 0.103, 23.484], [4.928, 8.852, 23.848], [5.195, 6.755, 19.817], [0.98, 3.595, 23.491], [2.44, 0.095, 22.091], [4.968, 3.598, 21.896], [0.472, 6.776, 15.652], [6.202, 2.244, 19.776], [6.16, 4.835, 19.487], [6.221, 3.602, 23.484], [8.756, 7.741, 17.344], [3.722, 1.756, 20.225], [7.368, 5.353, 23.914], [6.96, 7.315, 19.116], [2.443, 3.598, 22.094], [10.183, 8.851, 23.868], [5.061, 2.001, 14.402], [1.963, 1.608, 17.128], [2.13, 1.844, 23.909], [2.172, 5.288, 13.138], [6.221, 7.103, 23.481], [6.523, 0.164, 18.253], [3.95, 7.086, 18.288], [4.561, 3.584, 19.69], [8.929, 7.106, 19.254], [0.934, 7.243, 18.648], [3.56, 1.848, 22.377], [7.371, 1.854, 23.919], [7.692, 0.104, 22.102], [7.836, 3.538, 19.594], [7.368, 8.854, 23.915], [3.559, 5.35, 22.376], [5.117, 0.405, 19.793], [2.44, 7.098, 22.089], [8.81, 8.854, 22.395], [7.801, 5.253, 15.414], [9.685, 5.296, 17.519], [0.296, 9.54, 16.095], [4.967, 0.101, 21.895], [10.188, 1.845, 23.865], [10.219, 0.091, 21.91], [4.03, 7.089, 16.248], [7.946, 1.228, 17.045], [3.99, 0.258, 15.355], [0.632, 4.34, 11.392], [5.599, 8.419, 16.361], [2.612, 3.329, 16.74], [9.413, 0.345, 17.926], [6.958, 6.881, 17.02], [1.379, 3.392, 14.138], [1.665, 6.814, 14.204], [3.273, 2.887, 14.978], [9.303, 8.272, 12.674], [2.629, 5.616, 16.121], [9.112, 8.823, 15.855], [1.833, 4.408, 18.268], [7.604, 9.976, 15.996], [5.45, 5.686, 16.21], [8.786, 7.651, 14.443], [6.087, 0.403, 13.523], [5.915, 3.781, 14.28], [5.376, 10.215, 16.658], [0.959, 5.806, 17.394], [4.187, 3.303, 17.739], [4.077, 10.33, 18.106], [9.536, 9.741, 11.405], [0.784, 3.885, 15.957]]}, "structure_after_r2SCAN": {"cell_angstrom": [10.5, 10.5, 29.0], "elements": "Si O O O O O Si O O O O O Si Si O Si O O O Si O O O Si O Si Si Si O O Si Si O Si Si Si O O O Si Si O Si O O Si O O O O O Si O Si O O O O Si O Si O Si O O O O O O O O O O O O O O O Hf Hf O O O O O Hf Hf Hf Hf O O O O O O O Hf O Hf Hf O Hf O Hf Hf O O O O O Hf O O O O O O Hf O O O Hf O O Hf Hf O Hf O O Hf O Hf Hf O Hf O O O O O O Hf Hf O O O Nb O Li Li Nb O Nb O Nb O O O O O O Nb Nb O O O O", "tags": "110111110011111110000100100001110110001000001000001010101010001011100111111222121221212111212211212222212221112112122112121111122212212211122211111111111111111111111111", "positions_angstrom": [[9.344, 0.807, 11.301], [9.825, 9.976, 13.943], [5.498, 1.942, 7.65], [5.18, 7.661, 11.724], [7.706, 0.876, 11.17], [3.633, 8.267, 9.687], [2.649, 7.032, 9.245], [1.419, 1.148, 14.295], [8.62, 5.064, 6.551], [3.021, 6.167, 7.857], [5.341, 1.987, 12.063], [8.755, 4.061, 11.303], [5.042, 8.631, 10.442], [7.49, 4.714, 10.516], [3.644, 3.844, 11.321], [6.733, 5.234, 14.891], [8.063, 5.553, 9.216], [2.45, 4.68, 5.648], [6.457, 4.384, 7.879], [3.416, 8.642, 6.112], [3.221, 0.674, 7.29], [9.812, 6.384, 12.012], [1.993, 8.897, 6.908], [6.089, 3.212, 6.828], [9.392, 5.271, 20.104], [8.752, 9.887, 7.173], [2.376, 6.126, 6.342], [6.188, 8.374, 7.662], [5.011, 3.895, 5.825], [4.114, 1.875, 9.781], [2.39, 4.848, 11.518], [6.297, 0.578, 11.918], [9.232, 0.253, 5.873], [9.998, 4.744, 12.14], [10.311, 1.025, 14.038], [0.744, 7.982, 7.434], [3.233, 3.182, 7.643], [9.786, 8.64, 7.345], [1.15, 7.614, 8.966], [7.53, 5.58, 7.666], [8.826, 3.444, 6.452], [0.48, 1.343, 7.491], [0.002, 1.269, 5.931], [3.533, 9.895, 5.081], [2.648, 6.06, 10.51], [3.462, 3.5, 6.044], [7.404, 2.807, 5.98], [4.726, 8.61, 7.045], [8.807, 0.345, 8.492], [3.287, 2.171, 5.137], [6.316, 6.488, 13.888], [3.953, 1.818, 8.192], [1.124, 7.99, 12.996], [2.821, 0.724, 5.684], [9.558, 1.902, 15.264], [9.991, 2.781, 5.524], [6.229, 3.641, 10.311], [9.069, 2.975, 7.994], [6.532, 7.052, 12.387], [6.768, 6.92, 7.244], [9.789, 1.638, 8.551], [0.836, 6.633, 6.504], [4.859, 2.928, 10.808], [7.237, 9.408, 6.999], [5.315, 10.118, 11.042], [10.118, 1.644, 10.117], [9.854, 1.625, 12.608], [3.229, 7.18, 5.43], [1.272, 0.677, 5.17], [7.708, 8.159, 12.261], [6.834, 5.777, 11.492], [6.159, 8.451, 9.271], [4.411, 5.286, 20.19], [9.707, 8.852, 20.104], [9.602, 1.862, 20.124], [10.883, 5.299, 23.77], [2.826, 5.304, 23.809], [8.394, 3.556, 22.001], [2.483, 0.142, 15.75], [1.678, 0.049, 23.39], [10.164, 4.278, 13.684], [10.921, 3.548, 21.812], [2.827, 8.798, 23.809], [8.82, 3.152, 17.549], [5.628, 5.31, 23.751], [3.163, 8.724, 18.631], [4.259, 8.803, 22.274], [10.609, 0.092, 19.657], [9.756, 4.04, 15.742], [3.205, 8.811, 16.651], [5.629, 1.81, 23.752], [4.71, 8.801, 20.108], [10.92, 7.05, 21.813], [5.669, 7.055, 21.792], [6.595, 1.561, 16.035], [1.939, 10.108, 19.239], [9.511, 5.306, 22.297], [3.641, 7.72, 14.339], [9.511, 1.806, 22.297], [1.679, 7.051, 23.391], [8.396, 7.058, 22.001], [6.919, 0.058, 23.384], [5.628, 8.808, 23.748], [5.752, 6.751, 19.697], [1.68, 3.55, 23.392], [3.14, 0.05, 21.991], [5.668, 3.554, 21.796], [0.902, 6.836, 15.574], [6.863, 2.196, 19.636], [6.801, 4.803, 19.361], [6.921, 3.557, 23.384], [9.287, 7.795, 17.276], [4.39, 1.722, 20.136], [8.068, 5.308, 23.814], [7.534, 7.28, 19.042], [3.143, 3.554, 21.994], [10.884, 8.807, 23.769], [5.523, 2.03, 14.4], [2.412, 1.604, 17.038], [2.83, 1.8, 23.809], [2.445, 5.26, 13.098], [6.921, 7.058, 23.381], [7.097, 0.091, 18.163], [4.494, 7.097, 18.159], [5.229, 3.543, 19.585], [9.495, 7.079, 19.164], [1.507, 7.288, 18.549], [4.26, 1.803, 22.277], [8.071, 1.81, 23.819], [8.392, 0.06, 22.002], [8.469, 3.53, 19.54], [8.068, 8.809, 23.815], [4.259, 5.305, 22.277], [5.746, 0.35, 19.702], [3.14, 7.053, 21.99], [9.51, 8.809, 22.295], [8.252, 5.291, 15.411], [10.18, 5.382, 17.474], [0.844, 9.549, 15.97], [5.667, 0.056, 21.796], [10.888, 1.8, 23.765], [10.919, 0.047, 21.81], [4.526, 7.106, 16.111], [8.48, 1.218, 17.018], [4.503, 0.293, 15.308], [0.886, 4.282, 11.34], [6.129, 8.403, 16.235], [3.062, 3.337, 16.699], [9.927, 0.226, 17.821], [7.48, 6.912, 16.95], [1.811, 3.392, 14.076], [2.051, 6.866, 14.107], [3.734, 2.911, 14.929], [9.617, 8.243, 12.625], [3.085, 5.66, 16.041], [9.632, 8.862, 15.801], [2.285, 4.422, 18.187], [8.097, 9.997, 15.906], [5.897, 5.648, 16.214], [9.183, 7.676, 14.398], [6.458, 0.406, 13.492], [6.392, 3.802, 14.232], [5.932, 10.199, 16.554], [1.472, 5.854, 17.313], [4.649, 3.299, 17.669], [4.67, 10.314, 18.038], [9.777, 9.728, 11.356], [1.24, 3.922, 15.875]]}, "run_times": ["melt and quench of 2 cells with the learned potential PET-MAD, 64 runs (168 atoms): 2,368 to 6,025 s each on 4 vCPUs (AMD EPYC, Intel Xeon).", "r²SCAN relaxation, 128 runs (168 atoms): 86 to 1,017 s each on 16 vCPUs (AMD EPYC, Intel Xeon).", "HSE06 single point, 4 runs (168 atoms): 381 to 480 s each on 16 vCPUs (AMD EPYC)."]}